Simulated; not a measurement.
{"formula": "Rb2Ce3S6", "space_group": "C2/m", "property": "band gap", "method": {"name": "HSE06, without phonons or spin–orbit coupling", "program": "dft", "known_error": "We have no test on such magnets, and in our tests on 44 magnetic insulators of 3d metals HSE06 missed the measured gap by 0.7 eV on average."}, "notes": ["Coordinates of k are in the reciprocal axes of the conventional cell.", "The remaining notes are on the crystal's structure and ground state.", "r²SCAN leaves the 4f electron of trivalent Ce at the Fermi level, which can make an insulator a metal. A partly filled 4f shell has several states in r²SCAN, and a calculation can end in one that is up to 0.1 eV per atom above the lowest.", "r²SCAN+rVV10 can give a metal moments that are too large, or that the real one lacks, and can choose the wrong order."], "caution": "The crystal's structure or ground state is in some doubt; see the notes after the results.", "structure": {"cell": {"a": 7.211, "b": 12.484, "c": 8.042, "beta": 107.3}, "sites": [["Rb", "4g", 0, 0.1672, 0], ["Ce", "2c", 0, 0, 0.5], ["Ce", "4h", 0, 0.3343, 0.5], ["S", "4i", 0.267, 0, 0.309], ["S", "8j", 0.2283, 0.1681, 0.6901]], "relaxed_in": "r²SCAN+rVV10", "starting_structure": "a calculated one from the Alexandria database"}, "values": {"band_gap_eV": 1.38, "gap_type": "direct", "valence_top_at": "zone-boundary point k = (0, 0, 0.5)", "conduction_bottom_at": "zone-boundary point k = (0, 0, 0.5)", "least_direct_gap_eV": 1.38, "sizes_of_the_largest_moments_within_atomic_spheres_μB": {"Ce": 0.98}}, "ground_state": {"method": "r²SCAN+rVV10", "program": "dft", "energy_above_hull_meV_per_atom": 21, "band_gap_eV": 0.0, "magnetic_order": "ferromagnetic", "kind_of_order_is_decided_in_this_method": false}, "notes_on_the_results": {"notes": ["Both edges belong to the majority spin.", "The valence bands are as high at Γ, to within 0.01 eV.", "The structure was relaxed as a metal's, since r²SCAN+rVV10 leaves it no gap.", "The remaining notes are on the crystal's structure and ground state.", "The magnetic order is undecided, since the lowest states are too close to rank with confidence."]}, "run_times": {"this_property": ["HSE06 single point with band energies, 2 runs (11 atoms, 48 k-points, spin-polarised): 41 min (bands at 5 k-points) and 54 min (bands at 8 k-points) on 16 vCPUs (Intel Xeon)."]}}